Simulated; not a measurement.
{"formula": "Co3InSn5", "space_group": "C2/m", "property": "Mössbauer parameters", "of": {"nucleus": "119Sn"}, "method": {"name": "r²SCAN", "program": "dft", "known_error": "In our tests its isomer shifts missed 27 measured ones by 0.12 mm/s on average, and its splittings were typically a quarter off, and too large for tin(II)."}, "notes": ["The parameters are for atoms at rest. Velocities are for the γ ray of 23.87 keV. The splitting has the sign of eQVzz, for the excited level's tabulated quadrupole moment Q of −132 mb (Stone, IAEA, INDC(NDS)-0833, 2021). A site's number counts its element's sites in the structure's order.", "The hyperfine field rests on the calculated magnetic order, leaves out its orbital and dipolar parts, and isn't given as a value. At Sb in Pd₂MnSb it was 15% too large (Phys. Rev. C 13, OSTI 7362589).", "The isomer shift is against CaSnO₃ or SnO₂, from the density at the nucleus by a straight line that is fitted to the measured shifts of 27 sites. How well it ranks similar crystals hasn't been tested.", "Spin–orbit coupling is left out, which can move the gradients at and beside In and Sn. In our tests it moved some heavy elements' by next to nothing, and Bi's in Bi₂Se₃ by over half.", "The gradients are those of the magnetic state, whose order, uneven filling of the orbitals or slight distortion can give a site a gradient or an asymmetry that the structure's symmetry forbids.", "Where the asymmetry is near 1, the signs and Vzz's axis say little.", "The remaining notes are on the crystal's structure and ground state.", "r²SCAN puts the magnetic metals Cr, Fe and Co too low in energy beside many of their compounds, so one that has been made can seem unstable, most of all where that element is among its competing phases. r²SCAN puts grey tin, the reference for Sn, about 0.1 eV per atom too far below white tin, the metal (against the real difference in Mehl et al., arXiv:2010.07168). So a metal's formation energy can be about 0.1 eV too high for each Sn atom, as our fit to measured intermetallics also finds, with a wide scatter. That changes its energy above the hull only where elemental Sn is a competing phase.", "r²SCAN can give a metal moments that are too large, or that the real one lacks, and can choose the wrong order."], "structure": {"cell": {"a": 11.085, "b": 8.77, "c": 9.471, "beta": 122.51}, "sites": [["Co", "2a", 0, 0, 0], ["Co", "2c", 0, 0, 0.5], ["Co", "4i", 0.333, 0, 0.8337], ["Co", "4i", 0.3394, 0, 0.334], ["In", "4i", 0.0966, 0, 0.3132], ["Sn", "4g", 0, 0.2822, 0], ["Sn", "4i", 0.2372, 0, 0.022], ["Sn", "4i", 0.4234, 0, 0.6414], ["Sn", "8j", 0.1627, 0.2164, 0.6645]], "relaxed_in": "r²SCAN", "starting_structure": "a calculated one from the Alexandria database"}, "values": {"sites": {"Sn1": {"isomer_shift_mm_per_s": 2.26, "quadrupole_splitting_mm_per_s": 3.15, "Vzz_1e21_V_per_m2": -34.2, "asymmetry": 0.84, "Vzz_axis": "along b (towards a neighbouring Co)", "contact_hyperfine_field_T": null}, "Sn2": {"isomer_shift_mm_per_s": 2.25, "quadrupole_splitting_mm_per_s": -3.05, "Vzz_1e21_V_per_m2": 32.5, "asymmetry": 0.92, "Vzz_axis": "along b", "contact_hyperfine_field_T": null}, "Sn3": {"isomer_shift_mm_per_s": 2.26, "quadrupole_splitting_mm_per_s": 3.11, "Vzz_1e21_V_per_m2": 32.6, "asymmetry": 0.99, "contact_hyperfine_field_T": null}, "Sn4": {"isomer_shift_mm_per_s": 2.23, "quadrupole_splitting_mm_per_s": 3.05, "Vzz_1e21_V_per_m2": -32.6, "asymmetry": 0.91, "Vzz_axis": "along b (towards a neighbouring Co)", "contact_hyperfine_field_T": null}}, "mean_isomer_shift_mm_per_s": 2.24}, "ground_state": {"method": "r²SCAN", "program": "dft", "energy_above_hull_meV_per_atom": 80, "magnetic_order": "ferromagnetic"}, "notes_on_the_results": {"notes": ["At Sn1 the calculation gives a contact hyperfine field of +3.8 T, counted as positive along the crystal's net spin moment.", "At Sn2 the calculation gives a contact hyperfine field of +3.0 T, counted as positive along the crystal's net spin moment.", "At Sn3 the asymmetry is so near 1 that the quadrupole splitting and Vzz have no sign.", "At Sn3 the calculation gives a contact hyperfine field of +2.2 T, counted as positive along the crystal's net spin moment.", "At Sn4 the calculation gives a contact hyperfine field of +2.4 T, counted as positive along the crystal's net spin moment.", "By Löwdin's projections, Sn1's valence shell holds 1.56 s and 2.55 p electrons, of which the p orbital along the axis of Vzz holds 1.06 electrons, and the two across it 0.74 each on average; Sn3's valence shell holds 1.56 s and 2.54 p electrons, of which the p orbital along the axis of Vzz holds 1.05 electrons, and the two across it 0.74 each on average; Sn4's valence shell holds 1.55 s and 2.55 p electrons, of which the p orbital along the axis of Vzz holds 1.05 electrons, and the two across it 0.75 each on average. These counts move charge from anions to cations, so they compare only between sites with like neighbours, and to about 0.03 electron. In our tests such counts followed large changes of a gradient, but not always those of about 10%. In a few test crystals an s electron was worth about +3.6 mm/s of shift, and a p electron −0.4."]}, "run_times": {"this_property": ["r²SCAN single point with electric field gradients, 2 runs (18 atoms, spin-polarised): 1.8 min (245 k-points) and 7.2 min (504 k-points) on 16 vCPUs (Intel Xeon).", "r²SCAN single point (18 atoms, 240 k-points, spin-polarised): 2.1 min on 16 vCPUs (Intel Xeon).", "Together these used 3.0 vCPU-hours."]}}